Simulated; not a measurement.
{"formula": "ScSeO4", "space_group": "Pc", "property": "effective masses", "method": {"name": "r²SCAN without spin–orbit coupling or phonons, as the bare bands' conductivity masses, averaged over each edge's carriers at 300 K", "program": "The DFT code and BoltzTraP2 26.3.1", "known_error": "We have no test on bands as narrow as its holes', whose masses depend strongly on the functional, and whose real carriers often hop as small polarons, while in our tests the electrons' masses of 12 semiconductors were 8% off HSE06's."}, "notes": ["A carrier's mass is the harmonic mean over directions.", "The distance to the next band is the least at one k-point, among the states within 0.1 eV of the edge.", "Coordinates of k are in the reciprocal axes of the conventional cell.", "The remaining notes are on the crystal's structure and ground state.", "The gap in r²SCAN is typically 20 to 30% too narrow, by our tests."], "structure": {"cell": {"a": 5.208, "b": 9.926, "c": 7.445, "beta": 118.58}, "sites": [["Sc", "2a", 0, 0.1622, 0], ["Sc", "2a", 0.3485, 0.3279, 0.7593], ["Se", "2a", 0.4859, 0.0722, 0.5124], ["Se", "2a", 0.8479, 0.4141, 0.2664], ["O", "2a", -0.0009, 0.307, 0.4549], ["O", "2a", 0.0689, 0.4608, 0.8045], ["O", "2a", 0.246, 0.1877, 0.8805], ["O", "2a", 0.3445, 0.1587, 0.2919], ["O", "2a", 0.532, 0.4692, 0.229], ["O", "2a", 0.6233, 0.2039, 0.6926], ["O", "2a", 0.789, 0.333, 0.0521], ["O", "2a", 0.7976, 0.0096, 0.5273]], "relaxed_in": "r²SCAN", "starting_structure": "a calculated one from the Alexandria database"}, "values": {"electron_mass_mₑ": 2.6, "electron_masses_by_direction_mₑ": {"at 9° from [101]": 1.7, "along b": 2.2, "at 14° from [10−1]": 8.0}, "electron_density_of_states_mass_mₑ": 2.7, "effective_density_of_conduction_states_at_300_K_per_cm3": 1.1e+20, "conduction_bottom_at": "zone-boundary point k = (0, 0.5, 0)", "distance_to_the_next_conduction_band_eV": 0.07, "hole_mass_mₑ": 5.7, "hole_masses_by_direction_mₑ": {"at 20° from the normal to the bc plane": 3.2, "at 20° from c": 6.6, "along b": 16}, "hole_density_of_states_mass_mₑ": 6.9, "effective_density_of_valence_states_at_300_K_per_cm3": 4.5e+20, "valence_top_at": "zone-boundary point k = (0.5, 0.5, 0)", "distance_to_the_next_valence_band_eV": 0.0}, "ground_state": {"method": "r²SCAN", "program": "dft", "energy_above_hull_meV_per_atom": 109, "magnetic_order": "none"}, "run_times": {"this_property": ["r²SCAN single point with band energies, 5 runs (24 atoms, 36 k-points): from 14 s (bands at 52 k-points) to 75 s (bands at 320 k-points) on 16 vCPUs, summing to 3.8 min.", "BoltzTraP2, band interpolation and Boltzmann transport (24 atoms, 5 bands, 457 irreducible k-points): 5 s on 4 vCPUs (AMD EPYC).", "Together these used 61 vCPU-minutes."]}}